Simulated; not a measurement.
{"material": "amorphous Ge₂₁Sb₅Te₇₄", "family": "selector and phase-change alloys", "design": {"base": "Te", "second": "Sb", "second_percent": 5, "third": "Ge", "third_percent": 21, "fourth": null, "fourth_percent": 0}, "nominal_atomic_percent": {"Ge": 21.0, "Sb": 5.0, "Te": 74.0}, "method": "One cell of this glass, which learned potentials quenched from the melt and DFT then relaxed. One cell's values scatter about the glass's. The melts were cooled under a load, which was chosen to bring six trial glasses near their measured densities. So fast a quench leaves more disorder than a real glass has, and the composition may really crystallise or unmix. VASP then calculated the cells in r²SCAN+rVV10 at one k-point, without spin. A cell counts as relaxed if no force is over 0.15 eV/Å. A learned potential proposes how the ions follow a strain or a field, and directions in which it slides are pinned. That can leave one cell's modulus a fifth too high. The moduli are Voigt's averages, an upper bound. Neighbours are counted within 0.4 Å of the sum of their covalent radii but not across four-membered rings, and their means are over the atoms. The mean bond length averages each kind of bond's median. The formation energy is from the elements' crystals and molecules, whose runs had their own cutoff and k-meshes, with no correction. The electrons' responses are plain r²SCAN's. The spectrum is of independent electrons on a finer mesh, with the empty bands raised by HSE06's shift. Tauc's line is fitted where α is 100,000 to 400,000 per cm. The index is at 1550 nm, from that spectrum alone. The index leaves out the defects' absorption, below the Tauc gap or under 0.25 eV in r²SCAN. A nearly gapless cell's index can be a fifth from the others'.", "check_against_measurements": {"summary": "Against measurements on chalcogenide films and glasses, this method's mean error, and its root-mean-square error in a change, were: density 3% low and 4% (32 cases, and 1 with no value); Young's modulus 14% low and 20% (32 cases); index 7% high and 11% (18 cases); dielectric constant κ 4% high and 24% (8 cases, and 2 with no value); Tauc gap 22% low and 29% (27 cases). Over amorphous materials of all sorts, they were 1% high and 2% for 50 bond lengths, and 1% high and 13% for 53 coordination numbers. Between like materials the Tauc gap did no better than predicting no change. There were too few cases to judge dielectric constant κ. No formation energy or thermal conductivity was compared.", "properties": {"density": {"bar": "met", "least_change_taken_as_resolved": "10%"}, "Young's modulus": {"bar": "missed, with an error in a change of 20%, against a bar of 13% and 44% for predicting no change", "least_change_taken_as_resolved": "22%"}, "refractive index": {"bar": "missed, with an error in a change of 11%, against a bar of 3.5% and 22% for predicting no change", "least_change_taken_as_resolved": "13%"}, "mean bond length": {"bar": "missed, with an error in a change of 2.7% among films, against a bar of 2% and 22% for predicting no change", "least_change_taken_as_resolved": "4%"}, "mean coordination number": {"bar": "missed, with an error in a change of 13% (15% among films), against a bar of 10% and 69% for predicting no change", "least_change_taken_as_resolved": "17%"}}, "failed": {"Tauc gap, between like materials": "an error in a change of 29%, against a bar of 9% and 24% for predicting no change"}}, "atoms_in_the_cell": {"Ge": 21, "Sb": 6, "Te": 75}, "density_g_per_cm3": 5.552, "youngs_modulus_gpa": 18.586, "mean_coordination": 2.627, "mean_bond_length_angstrom": 2.766, "formation_energy_ev_per_atom": 0.051, "refractive_index": 4.509, "tauc_gap_ev": 0.668, "bulk_modulus_gpa": 17.369, "shear_modulus_gpa": 7.031, "hse06_gap_between_levels_at_gamma_ev": 0.268, "failures": ["It gave no response to a field. Its gap in r²SCAN is under 0.25 eV, which is too narrow for a finite field."], "structure_from_the_learned_potential": {"cubic_cell_side_angstrom": 15.119, "positions_angstrom": {"Ge": [[12.759, 14.588, 6.095], [1.355, 7.656, 12.007], [11.226, 11.278, 14.683], [3.644, 11.374, 6.047], [4.62, 1.321, 14.075], [14.036, 5.741, 11.937], [8.77, 4.58, 8.755], [12.246, 3.128, 10.378], [5.211, 12.454, 13.007], [10.26, 12.21, 7.508], [13.132, 14.026, 9.615], [14.598, 1.908, 3.22], [5.904, 9.677, 2.432], [5.35, 0.284, 2.655], [0.659, 0.77, 11.765], [9.275, 8.367, 13.572], [2.155, 13.046, 10.387], [14.116, 9.706, 1.46], [13.383, 6.807, 4.496], [3.068, 5.177, 6.094], [11.573, 4.022, 6.071]], "Sb": [[14.48, 6.319, 8.039], [10.729, 8.016, 6.809], [6.585, 14.053, 6.433], [2.8, 0.773, 5.159], [7.084, 9.814, 6.042], [9.927, 0.947, 7.973]], "Te": [[0.913, 15.024, 9.186], [12.582, 11.03, 3.12], [2.317, 5.26, 3.545], [10.331, 14.43, 5.231], [8.849, 3.357, 6.369], [11.057, 9.984, 9.096], [14.919, 0.804, 0.724], [9.938, 10.889, 1.813], [14.15, 8.12, 10.767], [8.859, 2.363, 2.843], [0.706, 13.166, 12.621], [5.404, 2.418, 1.207], [7.504, 13.898, 13.031], [5.706, 5.312, 5.978], [13.503, 8.721, 6.309], [8.418, 3.845, 14.099], [10.378, 13.781, 9.846], [1.264, 10.888, 0.887], [7.608, 7.91, 3.545], [1.537, 10.769, 9.181], [5.545, 1.602, 4.926], [1.375, 10.902, 4.848], [6.765, 8.364, 14.288], [3.393, 9.08, 1.459], [14.491, 4.692, 5.566], [9.759, 6.909, 11.438], [13.439, 13.633, 1.694], [11.748, 4.752, 12.643], [4.644, 13.532, 10.626], [5.857, 4.47, 8.905], [7.166, 10.896, 0.423], [3.076, 9.466, 12.781], [11.631, 5.617, 8.533], [5.606, 11.733, 4.139], [12.912, 1.627, 7.646], [8.524, 9.049, 9.951], [7.107, 0.298, 8.851], [12.082, 13.646, 14.316], [12.68, 4.247, 1.849], [4.165, 10.08, 8.484], [8.778, 5.574, 1.083], [10.823, 7.261, 0.269], [2.692, 6.037, 10.439], [14.584, 7.261, 2.229], [2.106, 2.601, 2.807], [13.095, 0.889, 11.867], [14.875, 14.541, 4.49], [7.474, 7.417, 7.888], [0.276, 4.237, 10.224], [2.235, 7.407, 7.113], [3.787, 13.855, 7.12], [9.712, 10.331, 5.179], [13.312, 12.38, 7.34], [6.528, 5.362, 12.669], [7.427, 13.8, 2.367], [2.867, 3.043, 13.189], [4.726, 8.294, 10.881], [5.296, 6.237, 3.174], [4.738, 1.972, 8.536], [13.869, 11.851, 11.107], [9.59, 2.497, 10.453], [3.043, 14.196, 2.838], [3.601, 14.081, 14.439], [0.422, 6.272, 13.995], [13.017, 9.443, 14.229], [7.413, 11.82, 8.153], [6.597, 1.293, 12.373], [10.857, 6.239, 4.294], [2.879, 8.595, 4.377], [2.101, 3.182, 7.393], [8.914, 0.472, 0.863], [4.291, 5.174, 14.26], [9.607, 10.854, 12.733], [11.61, 2.218, 3.469], [13.101, 2.616, 14.621]]}}, "structure_relaxed_by_dft": {"cubic_cell_side_angstrom": 15.236, "positions_angstrom": {"Ge": [[12.823, 14.738, 6.192], [1.44, 8.035, 12.342], [11.469, 11.382, 14.88], [3.538, 11.177, 5.758], [4.681, 1.201, 14.037], [14.333, 5.833, 12.112], [8.886, 4.622, 8.916], [12.385, 3.299, 10.528], [5.186, 12.489, 12.835], [10.362, 12.273, 7.605], [13.151, 14.098, 9.837], [14.712, 2.018, 3.38], [5.852, 9.65, 2.295], [5.396, 0.286, 2.494], [0.561, 0.868, 11.918], [9.434, 8.408, 13.654], [1.99, 13.228, 10.56], [14.446, 9.888, 1.875], [13.458, 6.814, 4.556], [3.097, 5.243, 6.207], [11.577, 4.064, 6.174]], "Sb": [[14.525, 6.419, 8.197], [10.823, 8.138, 6.797], [6.607, 13.999, 6.499], [2.899, 0.721, 5.186], [7.075, 9.801, 6.149], [9.982, 0.968, 8.064]], "Te": [[0.643, 15.152, 9.357], [12.453, 11.224, 3.274], [2.215, 5.358, 3.65], [10.418, 14.555, 5.285], [8.878, 3.371, 6.53], [11.316, 10.067, 9.11], [14.959, 0.906, 0.844], [10.082, 11.142, 1.848], [14.327, 8.264, 11.07], [9.026, 2.344, 2.593], [0.69, 13.406, 12.897], [5.465, 2.398, 0.983], [7.591, 13.797, 12.989], [5.755, 5.323, 6.181], [13.591, 8.841, 6.221], [8.649, 3.885, 14.171], [10.386, 13.853, 9.972], [2.056, 10.42, 0.547], [7.491, 7.921, 3.407], [1.291, 10.92, 9.523], [5.626, 1.485, 4.84], [1.204, 10.942, 4.479], [6.788, 8.368, 14.027], [3.66, 8.259, 1.616], [14.571, 4.763, 5.795], [10.193, 7.016, 11.512], [13.594, 13.764, 1.821], [11.952, 4.924, 12.828], [4.443, 13.968, 10.676], [5.795, 4.438, 8.942], [6.862, 10.815, 0.179], [2.92, 10.083, 13.174], [11.627, 5.684, 8.567], [5.453, 11.701, 3.9], [12.942, 1.614, 7.783], [8.821, 9.177, 10.03], [7.11, 0.245, 8.858], [12.305, 13.769, 14.472], [12.657, 4.225, 1.949], [4.042, 10.57, 8.711], [8.614, 5.797, 0.927], [10.804, 7.413, 0.419], [3.03, 6.736, 10.656], [14.416, 7.201, 2.19], [2.137, 2.668, 2.965], [13.129, 0.975, 11.983], [14.927, 14.692, 4.572], [7.811, 7.538, 7.911], [0.343, 4.424, 10.219], [2.231, 7.491, 7.335], [3.776, 13.715, 6.982], [9.648, 10.388, 5.188], [13.425, 12.566, 7.511], [6.858, 5.203, 12.499], [7.428, 13.816, 2.272], [3.048, 2.961, 12.927], [4.957, 8.752, 10.651], [5.284, 6.09, 3.193], [4.685, 1.962, 8.459], [13.951, 12.035, 11.421], [9.745, 2.511, 10.545], [3.008, 14.47, 2.729], [3.735, 14.046, 14.53], [0.638, 6.353, 14.182], [13.335, 9.59, 14.673], [7.45, 11.803, 8.25], [6.733, 1.091, 12.399], [10.896, 6.238, 4.405], [2.626, 8.539, 4.645], [2.097, 3.224, 7.479], [8.968, 0.315, 0.773], [4.563, 4.995, 14.03], [9.827, 10.93, 12.914], [11.602, 2.163, 3.6], [13.03, 2.615, 14.886]]}}, "run_times": ["melt and quench on a learned NEP in LAMMPS, and an anneal on PET-MAD-S 1.6, 6 runs (98 to 102 atoms): 662 to 1,082 s each on 4 vCPUs (AMD EPYC, Intel Xeon).", "r²SCAN+rVV10 relaxation in VASP, 6 runs (98 to 102 atoms): 725 to 3,496 s each on 16 vCPUs (AMD EPYC).", "a step, with no result, 4 runs: 120 to 151 s each on 16 vCPUs (AMD EPYC).", "r²SCAN+rVV10 elastic constants in VASP, 6 runs (98 to 102 atoms): 1,049 to 3,464 s each on 16 vCPUs (AMD EPYC, Intel Xeon).", "HSE06 levels in VASP, 4 runs (98 to 102 atoms): 194 to 358 s each on 16 vCPUs (AMD EPYC, Intel Xeon).", "r²SCAN optical spectrum in VASP, 4 runs (98 to 102 atoms): 432 to 881 s each on 16 vCPUs (AMD EPYC, Intel Xeon)."]}